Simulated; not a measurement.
{"formula": "YbRhF6", "space_group": "Fm-3m", "property": "refractive index and optical absorption", "method": {"name": "r²SCAN by independent particles, moved to HSE06's gap, without excitons, local fields, phonons or spin–orbit coupling", "program": "dft", "known_error": "We have no test on compounds of ytterbium, and in our tests on 54 other crystals with direct gaps over 1.2 eV, it missed the refractive index measured below the gap by 3% on average."}, "notes": ["Spin–orbit coupling, which is left out, splits a partly filled f shell, and may change the gap and this spectrum markedly.", "The onsets share the error of HSE06's gap. We have no test on such magnets, and in our tests on 44 magnetic insulators of 3d metals HSE06 missed the measured gap by 0.7 eV on average.", "Coordinates of k are in the reciprocal axes of the conventional cell.", "The remaining notes are on the crystal's structure and ground state.", "r²SCAN binds trivalent Yb too weakly, by about 0.6 eV for each Yb atom beyond its usual error, and divalent YbCl₂ by 0.4, in our tests against measurement. It also puts Yb's filled 4f levels too high, which narrows the gap of a compound of divalent Yb or closes it.", "Beside the open 4f shell of trivalent Ce, Eu or Yb, the gap in r²SCAN usually opens at the 4f levels, and was 4 to 8 times too narrow in our tests on five oxides.", "r²SCAN can choose the wrong magnetic order, or give one to a crystal that really has none."], "caution": "Some of these results are doubtful; see the notes after them.", "structure": {"cell": {"a": 8.203}, "sites": [["Yb", "4a", 0, 0, 0], ["Rh", "4b", 0.5, 0.5, 0.5], ["F", "24e", 0.2602, 0, 0]], "relaxed_in": "r²SCAN", "starting_structure": "a calculated one from the Open Quantum Materials Database"}, "values": {"refractive_index_at_long_wavelengths": 1.55, "electronic_permittivity": 2.39, "refractive_index_at_589_nm": 1.58, "abbe_number": 18, "onset_of_direct_absorption_at_1_per_μm_eV": 4.01, "onset_above_band_gap_eV": 0.09, "onset_of_direct_absorption_at_10_per_μm_eV": 4.01, "direct_absorption_at_589_nm_per_μm": 0, "efficiency_of_an_ideal_solar_cell_0.5_μm_thick_by_direct_absorption_percent": 0.0}, "ground_state": {"method": "r²SCAN", "program": "dft", "energy_above_hull_meV_per_atom": 67, "magnetic_order": "ferromagnetic", "kind_of_order_is_decided_in_this_method": false}, "notes_on_the_results": {"notes": ["The shift to HSE06's gap, of 3.73 eV, is probably set by d or f levels. It would then be false for the other transitions, and this spectrum far from the real one.", "Every transition is moved up by 3.73 eV, which makes the least direct gap 4.01 eV, as in HSE06. The band gap in HSE06 is 3.92 eV, and without phonons nothing is absorbed between the two.", "The transition across r²SCAN's least direct gap, at a point near k = (0.92, 0.44, 0.06), is forbidden or nearly so: its Kane energy 2|p|²/m is under 0.01 eV. No transition at that point up to 3.0 eV higher has a mean Kane energy of 1 eV. But absorption is strong just above that gap, so the transition across the least direct gap doesn't describe the edge.", "Up to 11 eV, the mean ε₂, smoothed by 0.1 eV, has 5 peaks, of which the lowest in energy and the most prominent are 4.4 at 4.1 eV, 0.53 at 7.3 eV, 1.3 at 8.2 eV and 1.3 at 10.2 eV.", "The shift exceeds the gap that it corrects, so the strength of the absorption near the edge is uncertain. Where that absorption is strong, the index is uncertain too, even at long wavelengths. In a magnet one shift for all transitions is crude, and those within an ion's own shell, which colour many such crystals, are missing. Its magnetic order, with its orbitals, has less symmetry than the given structure, and so adds to any difference between polarisations. Domains, or warmth, would average that part out. r²SCAN misplaces the f levels of Yb, so the transitions from or to them are unreliable.", "The order of its spins splits polarisations that the given structure makes alike, so the spread of the onsets is unsure, and the birefringence may owe something to that order.", "The remaining notes are on the crystal's structure and ground state.", "Another structure of this formula, one built by analogy with a form of CaRhF₆, in space group R-3, lies 19 meV per atom below the crystal.", "The magnetic order is undecided, since the lowest states are too close to rank with confidence.", "A distortion to a lower symmetry strains the crystal by up to 0.5%, which is averaged out in the structure that is given."]}, "run_times": {"this_property": ["HSE06 single point with band energies (8 atoms, 4×4×4 k-mesh, bands at 2 k-points, spin-polarised): 61 s on 16 vCPUs (Intel Xeon).", "r²SCAN single point with independent-particle optics, 2 runs (8 atoms, 7×7×7 k-mesh, spin-polarised): 46 s (1 k-point for the optics, 21 empty bands) and 7.8 min (39 empty bands, k·p interpolation between the k-points) on 4 vCPUs (Intel Xeon).", "Together these used 51 vCPU-minutes."]}}